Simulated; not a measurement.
{"formula": "BaCaSe2", "space_group": "R3m", "property": "relaxed structure and formation energy", "method": {"name": "r²SCAN+rVV10", "program": "dft"}, "notes": ["A learned potential took the relaxation's first steps, and DFT finished it. No distortion of lower symmetry was looked for, except any that an order of spins or orbitals brings, so the crystal may be unstable against one.", "The hull is built from a list of measured and predicted phases of these elements, in the same method. Most of those were relaxed by a learned potential and then loosely by DFT, which in a few left the potential's cell as it was.", "A label such as Se1 counts that element's sites, in the structure's order.", "The formation energy is relative to bcc Ba, fcc Ca and trigonal Se.", "Our list of phases has no other structure of this formula, so none was compared.", "The gap in r²SCAN+rVV10 is typically 20 to 30% too narrow, by our tests."], "structure": {"cell": {"a": 4.322, "c": 22.647}, "sites": [["Ba", "3a", 0, 0, 0], ["Ca", "3a", 0, 0, 0.1694], ["Se", "3a", 0, 0, 0.5757], ["Se", "3a", 0, 0, 0.7608]], "relaxed_in": "r²SCAN+rVV10", "before_relaxation": {"source": "a calculated one from the Alexandria database", "space_group": "R3m", "cell": {"a": 4.382, "c": 22.796}, "sites": [["Ba", "3a", 0, 0, 0], ["Ca", "3a", 0, 0, 0.1696], ["Se", "3a", 0, 0, 0.5758], ["Se", "3a", 0, 0, 0.7609]]}}, "values": {"formation_energy_eV_per_atom": -2.265, "energy_above_hull_meV_per_atom": 101, "cohesive_energy_eV_per_atom": 4.73, "band_gap_eV": 2.31, "gap_is_direct": false, "least_direct_gap_eV": 2.76, "density_g_per_cm3": 4.56, "volume_Å3_per_atom": 30.53, "magnetic_order": "none", "dimensions_of_bonding": 3, "is_polar": true, "nearest_neighbours_Å": {"Ca–Se": 2.99, "Ba–Se": 3.24}, "neighbours": {"Ba": "6 Se (3 at 3.24 and 3 at 3.28 Å) [BaSe₆ trigonal prism]", "Ca": "6 Se (3 at 2.99 and 3 at 3.02 Å) [CaSe₆ octahedron]", "Se1": "3 Ca at 2.99 Å and 3 Ba at 3.24 Å", "Se2": "3 Ca at 3.02 Å and 3 Ba at 3.28 Å"}, "shortest_distances_of_other_pairs_Å": {"Ba–Ca": 3.84}, "lowest_mixture_of_other_formulas": [{"formula": "BaSe", "space_group": "Fm-3m", "share_of_atoms": 0.5, "formation_energy_eV_per_atom": -2.395, "structure_is_from": "the Materials Project"}, {"formula": "CaSe", "space_group": "Fm-3m", "share_of_atoms": 0.5, "formation_energy_eV_per_atom": -2.337, "structure_is_from": "the Materials Project"}], "energy_above_that_mixture_meV_per_atom": 101}, "notes_on_the_results": {"notes": ["Through its 6 Se, Ba shares a face with 1 Ca, edges with 6 Ba and 3 Ca, and corners with 9 Ca. Through its 6 Se, Ca shares a face with 1 Ba, edges with 3 Ba and 6 Ca, and corners with 9 Ba.", "No moments survive from a start with parallel spins.", "The band gap is indirect, from Γ to the zone-boundary point k = (0, 0.5, 1). The least direct gap lies at Γ. Here k is in the reciprocal axes of the conventional cell."], "on_the_method": {"known_error": "On compounds with a large volume per atom in our tests, it missed measured formation enthalpies by 0.06 eV per atom and volumes by 1.7% on average. Its competing phases and elements may have used any of our builds. Put on one zero, their energies agreed within 0.13 meV per atom in nine of ten, but about one magnetic run in fifty ended in another state."}}, "run_times": {"relaxation_and_ground_state": ["The learned potential PET-MAD, first guess at the structure, which DFT may not use (4 atoms): 13 s on 4 vCPUs (AMD EPYC).", "r²SCAN+rVV10 single point, 2 runs (4 atoms): 10 s (81 k-points, spin-polarised) and 14 s (392 k-points) on 4 vCPUs (Intel Xeon).", "r²SCAN+rVV10 relaxation (4 atoms, 81 k-points, 5 steps): 12 s on 4 vCPUs (Intel Xeon).", "r²SCAN+rVV10 single point with band energies, 2 runs (4 atoms, 81 k-points): 8 s (bands at 8 k-points) and 16 s (bands at 68 k-points) on 4 vCPUs (Intel Xeon).", "Together these used 4.9 vCPU-minutes."]}}